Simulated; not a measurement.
{"formula": "Sn", "space_group": "I4_1/amd", "property": "dilute substitutional solute", "of": {"solute": "Cu"}, "method": {"name": "r²SCAN supercell, relaxed in a fixed cell and corrected for its strain", "program": "dft", "known_error": "In pure non-magnetic metals, plain r²SCAN missed 22 measured heats of solution by 0.13 eV on average and up to 0.5, 32 changes of volume by 0.6 Å³ and up to 3.8, with transition metals' the worst, and 18 bindings with a vacancy by 0.07 eV and up to 0.2, and all three heats at saturation were 0.3 to 0.7 eV too high."}, "notes": ["One atom of Cu took the place of one of Sn in a supercell of 48 atoms that repeats every 11.8 Å, and the atoms were relaxed in the fixed cell.", "No site between the atoms was calculated. Each relaxation kept its starting symmetry, so a lower form with less would have been missed. Zero-point motion and the entropy of vibrations are left out.", "The values leave out spin–orbit coupling.", "The remaining notes are on the crystal's structure and ground state.", "A real form can lie above another if it is made at high pressure or temperature. DFT can also misrank two forms, as r²SCAN puts rutile above anatase, and hcp Co above bcc.", "r²SCAN puts grey tin, the reference for Sn, about 0.1 eV per atom too far below white tin, the metal (against the real difference in Mehl et al., arXiv:2010.07168). So a metal's formation energy can be about 0.1 eV too high for each Sn atom, as our fit to measured intermetallics also finds, with a wide scatter. That changes its energy above the hull only where elemental Sn is a competing phase."], "caution": "The crystal's structure or ground state is in some doubt; see the notes after the results.", "structure": {"origin_choice": 2, "cell": {"a": 5.881, "c": 3.19}, "sites": [["Sn", "4a", 0, 0.75, 0.125]], "relaxed_in": "r²SCAN", "starting_structure": "a measured one from the Crystallography Open Database"}, "values": {"replaces": "Sn", "heat_of_solution_from_its_element_eV": 0.7, "the_same_with_the_replaced_atom_put_in_its_reference_form_eV": 0.57, "heat_of_solution_at_saturation_eV": null, "change_of_volume_Å3_per_solute_atom": -16.0, "strongest_binding_with_a_neighbouring_vacancy_eV": -0.09}, "ground_state": {"method": "r²SCAN", "program": "dft", "energy_above_hull_meV_per_atom": 126, "magnetic_order": "none"}, "notes_on_the_results": {"notes": ["Its heat of solution is 0.57 eV, counted from fcc Cu (space group Fm-3m). None of the compounds of Cu that were calculated would form first, so the heat at saturation is the same. The higher that is, the less dissolves. The heats in these notes put the replaced atom in its element's reference form, which by this method lies 126 meV per atom below the host. That lowers them by as much, or by more where a compound sets one. The heat at saturation isn't settled for this form of the host, and is only for information.", "Relaxing moves the nearest atoms: 6 Sn by 0.27 to 0.42 Å inwards. By the cell's stress and the host's bulk modulus, each atom of Cu would shrink the crystal by 16.0 Å³, or 58% of a mean atom's volume. For the fixed cell's strain, 0.02 eV has been taken off its energy there. The Cu has next to no moment.", "Its binding energy with a vacancy of Sn at 3.05 Å is −0.09 eV, so they repel. There the Cu moves 0.59 Å away from the empty site. With other neighbours it is −0.15 eV for Sn at 3.19 Å. Each is counted from the solute and the vacancy in cells of their own, with every cell corrected for its strain.", "The remaining notes are on the crystal's structure and ground state.", "Another structure of this formula, a measured one (COD 9008568) in space group Fd-3m, lies 126 meV per atom below the crystal."]}, "run_times": {"this_property": ["Choice of a supercell: 3 s on 16 vCPUs (Intel Xeon).", "r²SCAN single point, 3 runs (2 atoms, 3,000 k-points): 8 s each on 4 vCPUs (AMD EPYC), summing to 24 s.", "r²SCAN single point, 7 runs: from 48 s (48 atoms, 16 k-points, spin-polarised) to 2.5 min (47 atoms, 5×5×5 k-mesh) on 16 vCPUs (AMD EPYC), summing to 10 min.", "r²SCAN relaxation in a fixed cell, 8 runs (16 k-points): from 36 s (48 atoms, 4 steps) to 91 s (47 atoms, 10 steps) on 16 vCPUs (AMD EPYC), summing to 6.7 min.", "Together these used 4.5 vCPU-hours.", "Its runs, timed or not, include those on the perfect crystal, but not any shared ones behind its elements' energies and its competing phases."]}}